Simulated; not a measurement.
{"formula": "Ti3W(PO4)6", "space_group": "R3", "property": "spin–orbit splittings at the band edges", "method": {"name": "r²SCAN with spin–orbit coupling", "program": "dft", "known_error": "In our tests on 11 semiconductors with no atom heavier than tellurium, r²SCAN's split-off energies were typically 5% under the measured ones (in Carrier and Wei, arXiv:cond-mat/0403409), while its gaps are usually too narrow, and its spin splittings have had only one test against measurement (Sakano et al., arXiv:1205.3005)."}, "notes": ["The bands, and so the gap, were made self-consistent with spin–orbit coupling, with no atom moved.", "Coordinates of k are in the reciprocal axes of the conventional cell.", "The remaining notes are on the crystal's structure and ground state.", "The gap in r²SCAN is typically 20 to 30% too narrow, by our tests."], "values": {"r²SCAN_gap_without_the_coupling_eV": 2.89, "r²SCAN_gap_with_the_coupling_eV": 2.79, "valence_top_at": "near k = (0.04, 0.17, 0.25)", "conduction_bottom_at": "near k = (0, 0, 1)", "valence_spin_splitting_meV": 5, "conduction_split_off_energy_eV": 0.41, "conduction_spin_splitting_meV": 13, "conduction_spin_splitting_coefficient_α_eV_Å": "under 0.05"}, "structure": {"cell": {"a": 8.517, "c": 21.923}, "sites": [["Ti", "3a", 0, 0, 0], ["Ti", "3a", 0, 0, 0.2187], ["Ti", "3a", 0, 0, 0.5019], ["W", "3a", 0, 0, 0.7184], ["P", "9b", 0.0005, 0.7229, 0.1106], ["P", "9b", 0.0009, 0.2849, 0.6078], ["O", "9b", 0.0159, 0.8235, 0.0522], ["O", "9b", 0.0147, 0.8263, 0.7671], ["O", "9b", 0.0477, 0.2029, 0.5546], ["O", "9b", 0.0569, 0.2095, 0.267], ["O", "9b", 0.1528, 0.4776, 0.6178], ["O", "9b", 0.1607, 0.478, 0.3336], ["O", "9b", 0.1711, 0.7119, 0.1207], ["O", "9b", 0.1809, 0.7215, 0.8319]], "relaxed_in": "r²SCAN", "starting_structure": "a calculated one from the Materials Project"}, "ground_state": {"method": "r²SCAN", "program": "dft", "energy_above_hull_meV_per_atom": 2, "magnetic_order": "none"}, "notes_on_the_results": {"notes": ["Without the coupling, the conduction edge at the zone-boundary point k = (0, 0, 1.5) has three levels within 198 meV. With it, the second pair of levels there lies 145 meV higher than the first, and the third 513 meV higher. That fits one threefold level which the crystal field has split, with a split-off energy of 415 meV, though the levels' orbitals weren't examined.", "Without the coupling, the valence edge isn't a threefold level that lies clear of the other bands, so it gets no split-off energy.", "Spins at the valence edge: the band's two branches lie 4.6 meV apart. The edge lies 0.178 Å⁻¹ from Γ, where time reversal makes them meet, and 3.4 meV higher than the band there. Near Γ they part by 2αk, with α of 0.08 eV Å along [0 0 1] and next to nothing across it. But the edge lies in a direction in which they part far less, so it has been moved by something else, and no linear coefficient describes it.", "Spins at the conduction edge: the band's two branches lie 13 meV apart. The edge lies 0.143 Å⁻¹ from the zone-boundary point k = (0, 0, 1.5), where time reversal makes them meet, and 3.9 meV lower than the band there. Near that point they have no splitting that is linear in k, or one with a coefficient under 0.05 eV Å. The fit gives about 0.048, which is too small to be resolved here."]}, "run_times": {"this_property": ["r²SCAN+SOC single point with band energies (34 atoms, 3×3×3 k-mesh, with a search for the band edges over many further k-points): 78 s on 16 vCPUs (AMD EPYC)."]}}